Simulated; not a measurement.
{"formula": "GdCoGa5", "space_group": "P4/mmm", "property": "plasma frequency and Fermi velocity", "method": {"name": "r²SCAN", "program": "The DFT code and BoltzTraP2 26.3.1", "known_error": "In our tests on 28 metals, its plasma frequencies missed the measured ones by 13% in the median and were mostly too high, most of all in the magnets Fe and FeSn, at 1.7 and 2.6 times the measured."}, "notes": ["BoltzTraP2 interpolated the bands from 1038 irreducible k-points. The sums over the Fermi surface are at 300 K, without spin–orbit coupling, averaged over magnetic domains. The plasma frequency is Drude's, unscreened. All electrons are taken to have one mean free path λ, which isn't calculated. Correlations that make electrons heavier are left out.", "These are the figures of the magnetic order that is given, and can change much with that order.", "The remaining notes are on the crystal's structure and ground state.", "r²SCAN can choose the wrong magnetic order in a metal."], "structure": {"cell": {"a": 4.2, "c": 6.785}, "sites": [["Gd", "1a", 0, 0, 0], ["Co", "1b", 0, 0, 0.5], ["Ga", "1c", 0.5, 0.5, 0], ["Ga", "4i", 0, 0.5, 0.3129]], "relaxed_in": "r²SCAN", "starting_structure": "a calculated one from the Open Quantum Materials Database"}, "values": {"plasma_frequency_eV": 4.08, "rms_fermi_velocity_1e5_m_per_s": 6.46, "resistivity_times_mean_free_path_1e-16_ohm_m2": 20.1, "lowest_plasma_frequency_eV": 3.36, "highest_plasma_frequency_eV": 4.39, "resistivity_times_mean_free_path_along_best_axis_1e-16_ohm_m2": 17.5, "resistivity_times_mean_free_path_along_worst_axis_1e-16_ohm_m2": 28.6}, "ground_state": {"method": "r²SCAN", "program": "dft", "energy_above_hull_meV_per_atom": 0, "magnetic_order": "antiferromagnetic"}, "notes_on_the_results": {"notes": ["The plasma frequency is 4.39 eV in the ab plane and 3.36 along c, with a root mean square of 4.08. On their own k-mesh, these sums have 0.26 states per eV and atom at the Fermi level.", "The resistivity times λ is 17.5 × 10⁻¹⁶ Ω m² in the ab plane and 28.6 along c, with a harmonic mean of 20.1."]}, "run_times": {"this_property": ["r²SCAN single point with band energies, 8 runs (14 atoms, 360 k-points, spin-polarised): from 29 s (bands at 69 k-points) to 59 s (bands at 519 k-points) on 16 vCPUs (AMD EPYC), summing to 6.2 min.", "BoltzTraP2, band interpolation and Boltzmann transport, 4 runs (14 atoms, 14 bands): from 7 s (69 irreducible k-points) to 11 s (1,038 irreducible k-points) on 4 vCPUs (AMD EPYC), summing to 32 s.", "Together these used 1.7 vCPU-hours."]}}